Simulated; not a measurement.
{"formula": "TaOI2", "space_group": "C2/m", "property": "point defect", "of": {"defect": "O vacancy"}, "method": {"name": "DD-RSH-CAM supercell at one k-point, with the atoms held where r²SCAN+rVV10 left them after a search in PBEsol, and corrected for its size", "program": "VASP 6.6.1, with our DFT code for the band gap and the permittivities, and pydefect 0.10.1 for the correction", "known_error": "Seven anion vacancies' levels were 0.2 eV from measured ones on average."}, "notes": ["Charges from +2 to −2 were calculated, in a supercell of 48 atoms whose images lie 10.9 Å apart. There, at one mean-value k-point, away from Γ, VASP relaxed eleven defect structures with PBEsol, and then, with r²SCAN+rVV10, the best at each charge that the defect held. A relaxation stops, often at its first step in the second functional, once it is predicted to gain under 4 meV more in the first or 8 meV in the second, and that gain is counted. One that runs out of steps may have up to 50 meV left. The size correction (after Kumagai and Oba) uses a static permittivity of 6 to 43 by axis.", "Each charge's spin was chosen at a k-point that splits degenerate levels, and in PBEsol unless another came close there, so a higher one may be the true one.", "The remaining notes are on the crystal's structure and ground state.", "The gap of a halide in r²SCAN+rVV10 is typically 25 to 35% too narrow, by our tests."], "caution": "Some of these results are doubtful; see the notes after them.", "structure": {"cell": {"a": 15.443, "b": 3.864, "c": 7.461, "beta": 105.29}, "sites": [["Ta", "4i", 0.0004, 0, 0.2945], ["O", "4i", 0.5007, 0, 0.2874], ["I", "4i", 0.1263, 0, 0.0679], ["I", "4i", 0.1547, 0, 0.5863]], "relaxed_in": "r²SCAN+rVV10", "starting_structure": "a measured one from the Crystallography Open Database"}, "values": {"host_band_gap_eV": 2.12, "stable_charges": null, "transition_levels": [{"charges": "+2/+1", "above_valence_band_eV": 1.25, "below_conduction_band_eV": 0.87}, {"charges": "+1/0", "above_valence_band_eV": null, "below_conduction_band_eV": null}]}, "ground_state": {"method": "r²SCAN+rVV10", "program": "our DFT code", "energy_above_hull_meV_per_atom": 0, "magnetic_order": "none"}, "notes_on_the_results": {"notes": ["VASP then ran DD-RSH-CAM on three of the defect's structures and on the perfect cell, with the atoms held. Those are the states that were stable in r²SCAN or might become so, and the hybrid hasn't tested any other charge. The valence-band top is the perfect cell's highest level, moved by r²SCAN's step from its k-point to the true top, and the gap of 2.1 eV is DD-RSH-CAM's by our DFT code. These values leave out spin–orbit coupling, which narrows the ground state's gap by 0.04 eV. DD-RSH-CAM's share of exact exchange falls from 100% at short range to 16% at long range, which is the inverse of the crystal's electronic permittivity, and is half way between at 0.4 Å. Where a band edge is made of d levels whose shell isn't full, DD-RSH-CAM's gap can be far too wide: by 1 to 3 eV in the monoxides from MnO to NiO (Liu et al., 2020, J. Phys.: Condens. Matter 32, 015502). In our tests it is 0.7 eV too wide in TiO₂, whose shell is empty, and in LiCoO₂, whose cobalt has no moment, it is 6.5 eV where HSE06 gives 4.2.", "The study in r²SCAN has these doubts. A separate search, for the crystal's doping limits, found this defect lower, with a formation energy at the valence-band top of −0.21 eV at a charge of +4. So which charges are stable isn't settled, nor is any level or energy that this undercuts. The hybrid ran only on its structures, so a level beside a charge of +4 isn't settled here either.", "A carrier that is widely spread in r²SCAN isn't shown to be localised in the hybrid. In so small a cell its exchange with itself and the size correction then make its level too deep, so that isn't settled.", "As the Fermi level rises through the gap, the defect's charge seems to go from +2 to +1, then 0. (+2/+1) lies 1.25 eV above the valence-band top and 0.87 eV below the conduction-band bottom. (+1/0) isn't settled, and came out 1.83 eV above the valence-band top and 0.29 eV below the conduction-band bottom. No negative state was found to be stable in the gap.", "Counting from the valence-band top, the study from r²SCAN+rVV10's energies, in HSE06's gap of 1.7 eV, has (+2/+1) at 0.82 eV; (+1/0) not settled. That puts (+2/+1) 0.86 eV below HSE06's conduction-band bottom.", "At a charge of 0, with two unpaired electrons and 78% of the atoms' spin on three Ta, its 2 nearest Ta (at first 1.93 Å away) move about 0.05 Å outwards. At a charge of +1, with one unpaired electron and 66% of the atoms' spin on two Ta, its 2 nearest Ta (at first 1.93 Å away) move about 0.1 Å outwards. At a charge of +2, its 2 nearest Ta (at first 1.93 Å away) move about 0.15 Å outwards.", "At a charge of +2, DD-RSH-CAM leaves a force of 1.3 eV/Å, net of any in the perfect cell, on an atom, so that state might gain up to some tenths of an eV by relaxing."]}, "run_times": {"this_property": ["Our DFT code, r²SCAN DFPT permittivity and Born charges with their ground state (8 atoms, 120 k-points, further k-points of its own for the field's response): 36 s on 16 vCPUs (AMD EPYC).", "Our DFT code, RPA@r²SCAN dielectric matrix at one q-point with its ground state (8 atoms, 4 k-points, 896 empty bands, 150 eV screening cutoff): 46 s on 16 vCPUs (Intel Xeon).", "Our DFT code, DD-RSH-CAM single point (8 atoms, 80 k-points): 2.5 min on 16 vCPUs (Intel Xeon).", "Our DFT code, DD-RSH-CAM's screened stand-in single point with band energies (8 atoms, 80 k-points, bands at 4 k-points): 3.2 min on 16 vCPUs (Intel Xeon).", "Our DFT code, r²SCAN single point (8 atoms, 48 k-points): 9 s on 4 vCPUs (Intel Xeon Platinum 8375C).", "Our DFT code, r²SCAN single point (8 atoms, 200 k-points): 3 s on one H100 GPU.", "Our DFT code, r²SCAN single point with band energies, 4 runs (8 atoms): from 5 s (48 k-points, bands at 10 k-points) to 16 s (48 k-points, bands at 109 k-points) on 4 vCPUs, summing to 38 s.", "Our DFT code, HSE06 single point with band energies (8 atoms, 80 k-points, bands at 4 k-points): 2.5 min on 16 vCPUs (AMD EPYC).", "Our DFT code, r²SCAN DFPT Γ-point phonons, permittivity and Born charges with their ground state (8 atoms, 120 k-points, further k-points of its own for the field's response): 5 s on one H100 GPU.", "pydefect, finite-size charge corrections, 13 runs: 2 to 3 s each on 4 vCPUs, summing to 34 s.", "Its runs, timed or not, include those on the perfect crystal, and the semilocal search for the defect's structures."]}}